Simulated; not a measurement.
{"formula": "Nb2MnCo9", "space_group": "P4/mmm", "property": "Bader charges", "method": {"name": "r²SCAN, with Bader's analysis of the density", "program": "our DFT code", "known_error": "In our tests on over 100 crystals, our DFT code's and VASP's mean charges of an element differed by 0.01 e in the median, and by about 0.3 e at most, in perchlorates, where our DFT code's match a calculation with all the electrons."}, "notes": ["Sites are numbered by element in the order of the structure's list, and are given only where an element's atoms differ by 0.05 e or more.", "A Bader charge is not an oxidation state: in a salt it's usually smaller, and in an alloy it also counts how the atoms share the space.", "Our own script averages the atoms' charges, and gives any maximum of the density on a bond between two like atoms of a non-metal or metalloid to those atoms.", "Electrons between the atoms, as in an electride, count as an atom's unless the density has a maximum there.", "The remaining notes are on the crystal's structure and ground state.", "r²SCAN puts the magnetic metals Cr, Fe and Co too low in energy beside many of their compounds, so one that has been made can seem unstable, most of all where that element is among its competing phases.", "r²SCAN can give a metal moments that are too large, or that the real one lacks, and can choose the wrong order."], "values": {"mean_charges_e": {"Nb": 1.18, "Mn": 0.5, "Co": -0.32}, "charges_of_unlike_sites_e": {"Co1": -0.18, "Co2": -0.42, "Co3": -0.43, "Co4": -0.24}, "mean_basin_volumes_Å3": {"Nb": 12.2, "Mn": 10.6, "Co": 12.0}}, "structure": {"cell": {"a": 3.598, "c": 11.027}, "sites": [["Nb", "2g", 0, 0, 0.3371], ["Mn", "1a", 0, 0, 0], ["Co", "1c", 0.5, 0.5, 0], ["Co", "2e", 0, 0.5, 0.5], ["Co", "2h", 0.5, 0.5, 0.3354], ["Co", "4i", 0, 0.5, 0.1626]], "relaxed_in": "r²SCAN", "starting_structure": "a calculated one from the Alexandria database"}, "ground_state": {"method": "r²SCAN", "program": "our DFT code", "energy_above_hull_meV_per_atom": 123, "magnetic_order": "ferromagnetic"}, "run_times": {"this_property": ["Our DFT code, r²SCAN single point with Bader charges (12 atoms, 784 k-points, spin-polarised): 50 s on 16 vCPUs (AMD EPYC)."]}}